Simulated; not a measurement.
{"formula": "Sr4Hf3ZrO12", "space_group": "P-1", "property": "refractive index and optical absorption", "method": {"name": "r²SCAN by independent particles, moved to HSE06's gap, without excitons, local fields, phonons or spin–orbit coupling", "program": "dft", "known_error": "In our tests on 54 crystals with direct gaps over 1.2 eV, it missed the refractive index measured below the gap by 3% on average, while Abbe numbers were about a quarter too high, and absorption near the edge was often only half the measured."}, "notes": ["The remaining notes are on the crystal's structure and ground state.", "The gap in r²SCAN is typically 20 to 30% too narrow, by our tests."], "values": {"refractive_index_at_long_wavelengths": 1.96, "electronic_permittivity": 3.84, "refractive_index_at_589_nm": 1.99, "refractive_index_at_589_nm_by_polarisation": {"at 35° from c": 1.99, "at 35° from b": 1.99, "along a": 2.0}, "birefringence_at_long_wavelengths": 0.01, "birefringence_at_589_nm": 0.01, "abbe_number": 43, "onset_of_direct_absorption_at_1_per_μm_eV": 5.8, "onset_above_band_gap_eV": 0.14, "onset_of_direct_absorption_at_10_per_μm_eV": 6.15, "direct_absorption_at_589_nm_per_μm": 0, "efficiency_of_an_ideal_solar_cell_0.5_μm_thick_by_direct_absorption_percent": 0.0}, "structure": {"cell": {"a": 5.775, "b": 5.808, "c": 8.176, "alpha": 89.99, "beta": 89.99, "gamma": 90}, "sites": [["Sr", "2i", 0.0059, 0.4725, 0.2493], ["Sr", "2i", 0.4941, 0.9727, 0.2493], ["Hf", "1a", 0, 0, 0], ["Hf", "1b", 0, 0, 0.5], ["Hf", "1e", 0.5, 0.5, 0], ["Zr", "1h", 0.5, 0.5, 0.5], ["O", "2i", 0.0701, 0.9843, 0.7501], ["O", "2i", 0.2139, 0.716, 0.4629], ["O", "2i", 0.2184, 0.7185, 0.0368], ["O", "2i", 0.2816, 0.2184, 0.0371], ["O", "2i", 0.284, 0.2142, 0.4627], ["O", "2i", 0.4291, 0.4836, 0.7511]], "relaxed_in": "r²SCAN", "starting_structure": "a guess, made by putting other elements into another crystal's structure, and relaxing or resizing it with learned potentials"}, "ground_state": {"method": "r²SCAN", "program": "dft", "energy_above_hull_meV_per_atom": 0, "magnetic_order": "none"}, "notes_on_the_results": {"notes": ["Every transition is moved up by 1.07 eV, which makes the least direct gap 5.69 eV, as in HSE06. The band gap in HSE06 is 5.66 eV, and without phonons nothing is absorbed between the two.", "The transition across r²SCAN's least direct gap, at Γ, is weak: its Kane energy 2|p|²/m is 0.36 eV, as a mean over polarisations. The first transition at that point whose mean Kane energy is 1 eV or more lies 0.13 eV higher.", "The polarisations' onsets lie close together: their spread, from where one reaches 1 per μm to where all do, is 0.05 eV.", "Up to 13 eV, the mean ε₂, smoothed, has peaks of 6.1 at 8.5 eV, 4.8 at 10.1 eV and 4.1 at 11.9 eV.", "The onsets share the error of HSE06's gap. In our tests on crystals other than halides to which it gave 4 to 6 eV, HSE06 missed 14 measured band gaps by 0.4 eV on average, nearly always too narrow, and 28 edges of absorption by as much, either way."]}, "run_times": {"this_property": ["HSE06 single point with band energies (20 atoms, 24 k-points, bands at 5 k-points): 36 s on 16 vCPUs (AMD EPYC).", "r²SCAN single point with independent-particle optics, 2 runs (20 atoms, 64 k-points): 19 s (1 k-point for the optics, 78 empty bands) and 13 min (100 empty bands) on 16 vCPUs (AMD EPYC).", "Together these used 3.8 vCPU-hours."]}}